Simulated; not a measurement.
{"formula": "Cs2Cu3HfF12", "space_group": "R-3m", "property": "a calculation that gave no result", "of": {"calculation": "magnetocrystalline anisotropy", "settings": {"functional": "r2SCAN", "self-consistent": false}}, "method": {"name": "magnetocrystalline anisotropy, for the crystal as relaxed in r²SCAN+U (U = 3 eV on Cu)", "program": "dft"}, "notes": ["The remaining notes are on the crystal's structure and ground state.", "A non-collinear magnetic order, of which none was calculated, may be lower.", "In our tests on five chlorides and bromides, the gap in r²SCAN with a U was up to 1.5 eV too narrow. We have tested no fluoride, whose gap may be several eV too narrow.", "r²SCAN+U can choose the wrong magnetic order, or give one to a crystal that really has none."], "caution": "The crystal's structure or ground state is in some doubt; see the notes after the results.", "structure": {"cell": {"a": 7.159, "c": 20.383}, "sites": [["Cs", "6c", 0, 0, 0.3963], ["Cu", "9d", 0.5, 0, 0.5], ["Hf", "3a", 0, 0, 0], ["F", "18h", 0.13, 0.87, 0.1808], ["F", "18h", 0.1342, 0.8658, 0.9453]], "relaxed_in": "r²SCAN+U (U = 3 eV on Cu)", "starting_structure": "a calculated one from the Materials Cloud three-dimensional crystals database, as copied in the data set Massive Atomic Diversity"}, "ground_state": {"method": "r²SCAN+U", "program": "dft", "energy_above_hull_meV_per_atom": 1, "magnetic_order": "antiferromagnetic", "kind_of_order_is_decided_in_this_method": false}, "notes_on_the_results": {"notes": ["The anisotropy is not settled, since second variation couldn't be solved, and self-consistent runs alone aren't made for an order of so low a symmetry. The finest k-mesh has 18 points, with a smearing of 0.05 eV.", "The remaining notes are on the crystal's structure and ground state.", "The magnetic order is undecided, since the lowest states are too close to rank with confidence.", "The gap depends on the order: in r²SCAN+U and on the same k-points, another state, with a net moment of 1.0 μB per formula unit, has a gap that is 0.17 eV narrower.", "In its magnetic order, a distortion shifts atoms by up to 0.02 Å, which is averaged out in the structure that is given."]}, "run_times": {"this_calculation": ["r²SCAN single point with force-theorem magnetic anisotropy, stopped by an error (36 atoms, 18 k-points, spin-polarised): 3.5 min on 16 vCPUs (AMD EPYC).", "r²SCAN single point (36 atoms, 18 k-points, spin-polarised): 43 s on 16 vCPUs (AMD EPYC).", "pymatgen, Ewald sums of magnetic dipoles: 1 s on 4 vCPUs (AMD EPYC).", "Together these used 68 vCPU-minutes."]}}